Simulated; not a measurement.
{"formula": "TiNbGe2Sb2", "space_group": "P4mm", "property": "plasma frequency and Fermi velocity", "method": {"name": "r²SCAN", "program": "The DFT code and BoltzTraP2 26.3.1", "known_error": "In our tests on 28 metals, its plasma frequencies missed the measured ones by 13% in the median and were mostly too high, most of all in the magnets Fe and FeSn, at 1.7 and 2.6 times the measured."}, "notes": ["BoltzTraP2 interpolated the bands from 180 irreducible k-points. The sums over the Fermi surface are at 300 K, without spin–orbit coupling. The plasma frequency is Drude's, unscreened. All electrons are taken to have one mean free path λ, which isn't calculated. Correlations that make electrons heavier are left out."], "structure": {"cell": {"a": 3.712, "c": 8.252}, "sites": [["Ti", "1a", 0, 0, 0], ["Nb", "1b", 0.5, 0.5, 0.4923], ["Ge", "2c", 0.5, 0, 0.2441], ["Sb", "1a", 0, 0, 0.6364], ["Sb", "1b", 0.5, 0.5, 0.8649]], "relaxed_in": "r²SCAN", "starting_structure": "a calculated one from the Open Quantum Materials Database"}, "values": {"plasma_frequency_eV": 2.88, "rms_fermi_velocity_1e5_m_per_s": 4.25, "resistivity_times_mean_free_path_1e-16_ohm_m2": 26.4, "lowest_plasma_frequency_eV": 1.5, "highest_plasma_frequency_eV": 3.37, "resistivity_times_mean_free_path_along_best_axis_1e-16_ohm_m2": 19.7, "resistivity_times_mean_free_path_along_worst_axis_1e-16_ohm_m2": 84.8}, "ground_state": {"method": "r²SCAN", "program": "dft", "energy_above_hull_meV_per_atom": 0, "magnetic_order": "none"}, "notes_on_the_results": {"notes": ["The plasma frequency is 3.37 eV in the ab plane and 1.50 along c, with a root mean square of 2.88. On their own k-mesh, these sums have 0.33 states per eV and atom at the Fermi level.", "The resistivity times λ is 19.7 × 10⁻¹⁶ Ω m² in the ab plane and 84.8 along c, with a harmonic mean of 26.4."]}, "run_times": {"this_property": ["r²SCAN single point with band energies, 2 runs (6 atoms, 384 k-points): 19 s (bands at 75 k-points) and 26 s (bands at 180 k-points) on 4 vCPUs (AMD EPYC).", "r²SCAN single point with band energies (6 atoms, 384 k-points, bands at 320 k-points): 15 s on 16 vCPUs (AMD EPYC).", "BoltzTraP2, band interpolation and Boltzmann transport, 2 runs (6 atoms, 4 bands): 2 s (180 irreducible k-points) and 3 s (75 irreducible k-points) on 4 vCPUs (AMD EPYC).", "Together these used 7.3 vCPU-minutes."]}}